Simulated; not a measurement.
{"formula": "Zr2N2Se", "space_group": "P-3m1", "property": "elastic stiffness", "method": {"name": "r²SCAN, from the stresses under strains of about 1% with the atoms relaxed, at 0 K", "program": "dft", "known_error": "In our tests of r²SCAN on semiconductors and insulators without moments, the bulk modulus was typically 6% from the measured one (167 crystals), and the shear modulus 4%, mostly too high (57)."}, "notes": ["The constants are the independent ones, in Voigt's notation, with x along a and y in the plane of a and b.", "The first three moduli are a polycrystal's, as Hill's means of Reuss's and Voigt's bounds, and they give the sound speeds and the Debye temperature. The hydrostatic bulk modulus is a single crystal's, in the limit of zero pressure. The minimum conductivity is Cahill's estimate of what vibrations alone would carry in the same solid fully disordered, at high temperature, and isn't the crystal's.", "An elastically stable crystal can still have unstable vibrations."], "caution": "The crystal's structure or ground state is in some doubt; see the notes after the results.", "structure": {"cell": {"a": 3.649, "c": 6.657}, "sites": [["Zr", "2d", "1/3", "2/3", 0.3045], ["N", "2d", "1/3", "2/3", 0.6306], ["Se", "1a", 0, 0, 0]], "relaxed_in": "r²SCAN", "starting_structure": "a calculated one from the Materials Project"}, "values": {"bulk_modulus_GPa": 159, "shear_modulus_GPa": 83.6, "young_modulus_GPa": 213, "poisson_ratio": 0.28, "elastically_stable": true, "elastic_constants_GPa": {"C11": 270, "C12": 128, "C13": 93.1, "C33": 263, "C44": 96.3, "C14": 13.8}, "density_g_per_cm3": 6.26, "hydrostatic_bulk_modulus_GPa": 158, "bulk_modulus_bounds_GPa": [158, 159], "shear_modulus_bounds_GPa": [81.8, 85.4], "universal_anisotropy_index": 0.23, "bulk_over_shear_modulus": 1.9, "young_moduli_along_x_y_z_GPa": [196, 196, 219], "linear_compressibilities_along_x_y_z_per_TPa": [1.95, 1.95, 2.43], "longitudinal_sound_speed_km_per_s": 6.57, "transverse_sound_speed_km_per_s": 3.65, "mean_sound_speed_km_per_s": 4.07, "debye_temperature_K": 487, "minimum_lattice_thermal_conductivity_W_per_m_K": 1.2}, "ground_state": {"method": "r²SCAN", "program": "dft", "energy_above_hull_meV_per_atom": 13, "magnetic_order": "none"}, "notes_on_the_results": {"notes": ["The remaining notes are on the crystal's structure and ground state.", "The crystal lies 13 meV per atom above another structure of this formula, one from the Materials Project in space group P6_3/mmc.", "At its size, the gap in r²SCAN is typically 20 to 40% too narrow, by our tests, and can be under half the real one."]}, "run_times": {"this_property": ["r²SCAN relaxation in a fixed cell for the elastic constants, 4 runs (5 atoms, 847 k-points, 4 steps): 8 to 17 s each on 16 vCPUs (AMD EPYC), summing to 54 s."]}}